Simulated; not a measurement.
{"formula": "TiRuO4", "space_group": "Cmmm", "property": "a calculation that gave no result", "of": {"calculation": "magnetocrystalline anisotropy", "settings": {"functional": "r2SCAN", "self-consistent": false}}, "method": {"name": "magnetocrystalline anisotropy, for the crystal as relaxed in r²SCAN", "program": "dft"}, "notes": ["The remaining notes are on the crystal's structure and ground state.", "Without a U, r²SCAN can turn an insulating oxide or halide with moments into a metal.", "r²SCAN can give a metal moments that are too large, or that the real one lacks, and can choose the wrong order."], "caution": "The crystal's structure or ground state is in some doubt; see the notes after the results.", "structure": {"cell": {"a": 6.427, "b": 6.457, "c": 3.051}, "sites": [["Ti", "2a", 0, 0, 0], ["Ru", "2c", 0.5, 0, 0.5], ["O", "4h", 0.1941, 0, 0.5], ["O", "4i", 0, 0.3041, 0]], "relaxed_in": "r²SCAN", "starting_structure": "a calculated one from the Alexandria database"}, "ground_state": {"method": "r²SCAN", "program": "dft", "energy_above_hull_meV_per_atom": 62, "magnetic_order": "antiferromagnetic"}, "notes_on_the_results": {"notes": ["The anisotropy is not settled, since the spins' response to spin–orbit coupling could not be solved.", "The remaining notes are on the crystal's structure and ground state.", "Against the structure on which the magnetic orders were first compared, the lowest one's relaxation strains the crystal by up to 3.0%.", "The ground state leaves out spin–orbit coupling, which is strong on Ru, and can change or remove the moments, and with them the order and any gap."]}, "run_times": {"this_calculation": ["r²SCAN single point with force-theorem magnetic anisotropy, stopped by an error (12 atoms, 384 k-points, spin-polarised): 28 s on 16 vCPUs (AMD EPYC)."]}}